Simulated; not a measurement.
{"formula": "Mn2Ni9Zn", "space_group": "P4/mmm", "property": "magnetocrystalline anisotropy and orbital moments", "method": {"name": "r²SCAN with spin–orbit coupling, in the projected form, by second variation, summed by tetrahedra", "program": "dft", "known_error": "On 20 ferromagnetic metals in our tests, given their measured structures and orders, it had the measured easy direction for 16 and the anisotropy constant within a factor of two for 10, but another order can reverse its sign. r²SCAN has no unique form for spins that can tilt. On 60 random magnets with small cells, in the DFT code but with smearing, older PAW data and coarser k-meshes, the spin–orbit part in its multicollinear form, which we trust less, differed from the projected form's by a median of 21%, and had the other sign for 6. In the projected form, second variation came within 10% of self-consistent runs for 56 of the 58 of those that had both."}, "notes": ["The anisotropy is for 0 K, and includes the dipolar energy. We haven't tested the orbital moments against measurements.", "An element's sites are numbered as they come in the structure.", "The remaining notes are on the crystal's structure and ground state.", "r²SCAN can give a metal moments that are too large, or that the real one lacks, and can choose the wrong order."], "caution": "Some of these results are doubtful; see the notes after them.", "structure": {"cell": {"a": 3.549, "c": 10.574}, "sites": [["Mn", "2g", 0, 0, 0.332], ["Ni", "1c", 0.5, 0.5, 0], ["Ni", "2e", 0, 0.5, 0.5], ["Ni", "2h", 0.5, 0.5, 0.3324], ["Ni", "4i", 0, 0.5, 0.1655], ["Zn", "1a", 0, 0, 0]], "relaxed_in": "r²SCAN", "starting_structure": "a calculated one from the Alexandria database"}, "values": {"anisotropy_constant_MJ_per_m3": -0.034, "anisotropy_energy_meV_per_magnetic_atom": -0.0028, "easy_plane_at_right_angles_to": "c", "direction_is_clear_of_the_k_point_error": false, "spin_magnetisation_T": 1.07, "orbital_moments_μB": {"spins along c": {"Mn": 0.013, "Ni1": 0.035, "Ni2": 0.038, "Ni3": 0.036, "Ni4": 0.031}, "spins along a": {"Mn": 0.013, "Ni1": 0.032, "Ni2": 0.037, "Ni3": 0.036, "Ni4": 0.03}}}, "ground_state": {"method": "r²SCAN", "program": "dft", "energy_above_hull_meV_per_atom": 9, "magnetic_order": "ferromagnetic"}, "notes_on_the_results": {"notes": ["Spin–orbit coupling is added to the collinear state by second variation. In r²SCAN the spin moments within atomic spheres are Mn 3.52, Ni1 0.46, Ni2 0.75, Ni3 0.74, Ni4 0.58, Zn −0.04 μB. The magnetic atoms are taken to be those of Mn, Ni2, Ni3 and Ni4.", "The spins come out lying in the plane at right angles to c. Along c they cost 0.0028 meV per magnetic atom more, so K = −0.0340 MJ/m³, to within about 0.0173 from the k-points and how they are summed. K is too near its error, so which direction is easier isn't settled.", "In meV per magnetic atom, the energy along a less that along c is made of +0.0042 from spin–orbit coupling in second variation with smearing, +0.0025 from removing the smearing and −0.0095 from the dipolar fields between the atoms (without a sample's shape). Half the change in each element's spin–orbit energy is Mn +0.0003, Ni +0.0032, Zn +0.0005. That splits what two elements cause together equally between them, and would add up to the first part if second order were exact. The shares leave out what removing the smearing adds, so they are at best a rough guide to which element causes the anisotropy.", "Orbital moments are means over a site's atoms, projected on orthogonalised (Löwdin) atomic orbitals, in second variation, and positive where parallel to the atom's spin.", "The anisotropy field 2|K|/M would be 0.080 T, but no field, magnetic hardness or energy product is given as a value, since K's sign isn't settled.", "The dipolar part is summed over the spin density of the run without spin–orbit coupling. It leaves out each atom's field on itself, taking an atom to be all the points that lie nearest to it.", "In its projected form, r²SCAN sees the spin density only along the direction that is being tested, so a tilt of the spins away from that direction has no exchange field.", "The finest k-mesh has 2,304 points. The directions' energies are summed on it by tetrahedra, which have no smearing but converge more slowly with the k-mesh. The density, the spin and orbital moments and the elements' shares have a Gaussian smearing of 0.1 eV. The PAW data and the cutoff, of 528 eV, are the defaults of the DFT code."]}, "run_times": {"this_property": ["r²SCAN single point (12 atoms, 288 k-points, spin-polarised): 62 s on 4 vCPUs (Intel Xeon).", "NumPy and SciPy, dipolar sum over the spin density: 12 s on 4 vCPUs (Intel Xeon).", "r²SCAN single point with force-theorem magnetic anisotropy, continued from the converged state (12 atoms, 288 k-points, 2,304-point k-mesh for the non-self-consistent bands, spin-polarised): 12 min on 4 vCPUs (Intel Xeon).", "Together these used 51 vCPU-minutes."]}}